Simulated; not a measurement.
{"formula": "CrMn3Ge", "space_group": "Cm", "property": "plasma frequency and Fermi velocity", "method": {"name": "r²SCAN", "program": "The DFT code and BoltzTraP2 26.3.1", "known_error": "In our tests on 28 metals, its plasma frequencies missed the measured ones by 13% in the median and were mostly too high, most of all in the magnets Fe and FeSn, at 1.7 and 2.6 times the measured."}, "notes": ["BoltzTraP2 interpolated the bands from 1067 irreducible k-points. The sums over the Fermi surface are at 300 K, without spin–orbit coupling. The plasma frequency is Drude's, unscreened. All electrons are taken to have one mean free path λ, which isn't calculated. Correlations that make electrons heavier are left out.", "These are the figures of the magnetic order that is given, and can change much with that order.", "The remaining notes are on the crystal's structure and ground state.", "r²SCAN puts the magnetic metals Cr, Fe and Co too low in energy beside many of their compounds, so one that has been made can seem unstable, most of all where that element is among its competing phases.", "r²SCAN can give a metal moments that are too large, or that the real one lacks, and can choose the wrong order.", "r²SCAN's large moments on Mn made several metals' volumes over 5% too large in our tests."], "caution": "The crystal's structure or ground state is in some doubt; see the notes after the results.", "structure": {"cell": {"a": 8.773, "b": 3.929, "c": 5.832, "beta": 134.6}, "sites": [["Cr", "2a", 0, 0, 0], ["Mn", "2a", 0.1926, 0, 0.8031], ["Mn", "2a", 0.3991, 0, 0.6059], ["Mn", "2a", 0.598, 0, 0.3965], ["Ge", "2a", 0.799, 0, 0.2027]], "relaxed_in": "r²SCAN", "starting_structure": "a calculated one from the Alexandria database"}, "values": {"plasma_frequency_eV": 2.24, "rms_fermi_velocity_1e5_m_per_s": 2.02, "resistivity_times_mean_free_path_1e-16_ohm_m2": 21.9, "lowest_plasma_frequency_eV": 1.87, "highest_plasma_frequency_eV": 2.5, "resistivity_times_mean_free_path_along_best_axis_1e-16_ohm_m2": 15.9, "resistivity_times_mean_free_path_along_worst_axis_1e-16_ohm_m2": 28.9}, "ground_state": {"method": "r²SCAN", "program": "dft", "energy_above_hull_meV_per_atom": 56, "magnetic_order": "antiferromagnetic"}, "notes_on_the_results": {"notes": ["The plasma frequency is 2.50 eV along b, 2.30 at 11° from c and 1.87 at 11° from the normal to the bc plane, with a root mean square of 2.24. On their own k-mesh, these sums have 0.67 states per eV and atom at the Fermi level.", "The resistivity times λ is 15.9 × 10⁻¹⁶ Ω m² along b, 25.2 at 20° from the normal to the ab plane and 28.9 at 20° from a, with a harmonic mean of 21.9.", "The remaining notes are on the crystal's structure and ground state.", "The crystal's relaxation moved far from the starting structure."]}, "run_times": {"this_property": ["r²SCAN single point with band energies, 6 runs (10 atoms, 648 k-points, spin-polarised): from 30 s (bands at 163 k-points) to 1.9 min (bands at 534 k-points) on 16 vCPUs, summing to 6.2 min.", "BoltzTraP2, band interpolation and Boltzmann transport, 3 runs (10 atoms, 12 bands): from 5 s (163 irreducible k-points) to 8 s (1,067 irreducible k-points) on 4 vCPUs (AMD EPYC), summing to 18 s.", "Together these used 1.7 vCPU-hours."]}}